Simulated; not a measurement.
{"conductor": "Ag (fcc)", "boundary": "Σ41 (540)[001] symmetric tilt boundary", "disorientation_deg": 12.7, "series": ["The resistance of grain boundaries in Ag (fcc): symmetric tilt about [001]", "The resistance of the Σ41 (540)[001] symmetric tilt boundary in cubic conductors"], "method": "Landauer transmission at zero bias between two semi-infinite perfect crystals, from plane-wave PAW DFT in our DFT code, in r²SCAN, PBEsol and LAK (the meta-GGA of Lebeda, Aschebrock and Kümmel), all on one structure. The junction's potential comes from a slab of 345 atoms, with about 15 Å or more of each crystal, k-points that span 38 Å or more, a Gaussian smearing of 0.1 eV and no search for lower electronic states. Each crystal's potential comes from a bulk run of its own. The plane waves fade out smoothly around 420 eV in r²SCAN, 330 eV in PBEsol and 570 eV in LAK. The conductance per area, G, is averaged over the electrons' energies at 300 K, with the atoms at rest, and is summed over 1,073 inequivalent k-points in r²SCAN, which the program refined. With G₁ and G₂ the perfect crystals' ballistic conductances, the specific resistance is 1/G − (1/G₁ + 1/G₂)/2, a formula that takes the arriving electrons' directions to be randomised. 1 fΩ m² is 10⁻¹⁵ Ω m². In r²SCAN, PBEsol and LAK we left out the program's second self-consistent run, at 300 K and on refined k-points.", "structure_found_by": "The clean boundary is flat, ordered and at 0 K. 929 trials on interatomic potentials, ranked by the learned potential PET-MAD, proposed its forms. r²SCAN relaxed the best in a periodic bicrystal, whose boundaries are about 13 Å apart, and this is the lowest that ended soundly, or the simplest that ties with it. It was then set between two perfect crystals at r²SCAN's lattice, which were held at the offset of that bicrystal's grains, and r²SCAN relaxed the 25 Å between them again, in a slab with about 7 Å or more of each.", "tests": "On 15 ordered grain boundaries in 11 conductors, 25 Å of each crystal in the slab changed the resistance by at most 0.5%. Relaxing a region about 10 Å thicker around each of those boundaries changed its resistance by at most 2%. As a second code, SIESTA with TBtrans repeated 200 of our smaller ordered boundaries in PBEsol, on the same structures and by the same formula. Of those, 95 had a guest, and 183 were drawn at random. It gave no result on 2 more. Our DFT code's whole resistance differed from SIESTA's by a median 1.3%, and by at most 20%.", "lab_check": "This method missed its lab check. As a share of what measured polycrystals show for each boundary crossed, which is itself uncertain by up to twofold, the median resistance of clean coincidence boundaries was about 90% in Al, 20% in Cu and 20% in Ni. Against less certain measurements it was about 50% in Au and 80% in Mo. Aluminium's coherent twin resisted 9 times as much as in its one measurement, in each of two programs. Earlier studies by this method missed too, as real boundaries in bulk metals resisted more than the calculated ones.", "doubts": ["Some of these results are doubtful; see the notes after them."], "results": {"r²SCAN": {"specific_resistance_fOhm_m2": 0.0728, "conductance_per_fOhm_m2": 0.8486, "perfect_crystal's_ballistic_conductance_per_fOhm_m2": 0.905, "percent_of_channels_reflected": 6.18, "program's_estimate_of_the_k_sum's_error_in_the_conductance_percent": 0.2}, "PBEsol": {"specific_resistance_fOhm_m2": 0.0742, "conductance_per_fOhm_m2": 0.8447, "perfect_crystal's_ballistic_conductance_per_fOhm_m2": 0.901, "percent_of_channels_reflected": 6.27, "program's_estimate_of_the_k_sum's_error_in_the_conductance_percent": 0.2}, "LAK": {"specific_resistance_fOhm_m2": 0.0715, "conductance_per_fOhm_m2": 0.8499, "perfect_crystal's_ballistic_conductance_per_fOhm_m2": 0.905, "percent_of_channels_reflected": 6.08, "program's_estimate_of_the_k_sum's_error_in_the_conductance_percent": 0.3}}, "range_across_methods_as_percent_of_their_mean": 3.7, "resistivity_that_one_such_boundary_across_a_line_every_10_nm_would_add_uOhm_cm": {"r²SCAN": 0.728, "PBEsol": 0.742, "LAK": 0.715}, "copper_calculated_likewise": {"boundary": "Σ41 (540)[001] symmetric tilt boundary", "specific_resistance_fOhm_m2": {"r²SCAN": 0.0577, "PBEsol": 0.0576, "LAK": 0.0593}, "this_boundary's_over_that": {"r²SCAN": 1.3, "PBEsol": 1.3, "LAK": 1.2}}, "the_boundary": {"about": "In r²SCAN, for the clean boundary in the periodic bicrystal. A bond joins atoms within 3.5 Å. An atom is disturbed if its neighbours lie, as a root mean square, over a tenth of the shortest bond from their places in either grain. The grains are distorted even in their middles, so the bicrystal's two boundaries interact. ", "lattice_constants_A": [4.105, 4.105, 4.105], "energy_J_m2": 0.335, "excess_volume_A3_per_A2": 0.19, "repeat's_area_A2": 107.9, "the_boundary's_plane_is": "a mirror", "disturbed_atoms_per_nm2": 20.4, "net_bonds_missing_per_nm2": 3.7, "shortest_distances_A": {"bicrystal": {"Ag–Ag": 2.67}, "bulk": {"Ag–Ag": 2.9}}}, "its_electrons": {"method": "r²SCAN", "percent_reflected_at_0.15_eV_below_the_Fermi_level_at_it_and_0.15_eV_above": [5.8, 6.2, 6.2], "least_and_most_Bader_charge_e": {"between_the_crystals": {"Ag": [-0.04, 0.03]}, "in_the_lower_crystal": {"Ag": 0.0}}}, "structure": {"repeat_in_the_plane_A": [[8.2101, 0.0, 0.0], [-2.0525, 13.1426, 0.0]], "lower_crystal": {"fills_the_heights_below_A": 0.175, "vectors_A": [[-4.105, 0.0, 0.0], [2.0525, -13.1426, 0.0], [0.0, 2.885, 0.3206]], "atoms_A": [["Ag", 4.105, 0.0, 6.426]]}, "atoms_between_A": [["Ag", 2.054, 10.913, 0.312], ["Ag", 6.156, 10.913, 0.312], ["Ag", 4.106, 0.66, 0.66], ["Ag", -0.002, 0.66, 0.66], ["Ag", 4.104, 3.527, 0.991], ["Ag", 0.0, 3.526, 0.991], ["Ag", 4.105, 6.402, 1.294], ["Ag", 0.0, 6.402, 1.293], ["Ag", 4.105, 9.303, 1.578], ["Ag", 0.0, 9.305, 1.581], ["Ag", 4.105, 12.207, 1.922], ["Ag", -0.001, 12.208, 1.91], ["Ag", 6.157, 1.938, 2.297], ["Ag", 2.052, 1.934, 2.299], ["Ag", 6.157, 4.799, 2.607], ["Ag", 2.052, 4.799, 2.606], ["Ag", 6.159, 7.689, 2.87], ["Ag", 2.051, 7.689, 2.869], ["Ag", 6.153, 10.603, 3.155], ["Ag", 2.057, 10.604, 3.155], ["Ag", -0.005, 0.35, 3.56], ["Ag", 4.109, 0.35, 3.56], ["Ag", 0.002, 3.203, 3.92], ["Ag", 4.102, 3.204, 3.92], ["Ag", -0.001, 6.077, 4.178], ["Ag", 4.105, 6.077, 4.178], ["Ag", 0.0, 8.992, 4.419], ["Ag", 4.105, 8.985, 4.411], ["Ag", 0.0, 11.901, 4.747], ["Ag", 4.105, 11.903, 4.793], ["Ag", 2.052, 1.609, 5.235], ["Ag", 6.157, 1.624, 5.226], ["Ag", 2.05, 4.47, 5.518], ["Ag", 6.159, 4.47, 5.524], ["Ag", 2.048, 7.367, 5.721], ["Ag", 6.161, 7.367, 5.722], ["Ag", 2.066, 10.294, 5.976], ["Ag", 6.144, 10.295, 5.976], ["Ag", 4.118, 0.043, 6.474], ["Ag", -0.014, 0.044, 6.475], ["Ag", 0.008, 2.876, 6.872], ["Ag", 4.095, 2.874, 6.871], ["Ag", 4.104, 5.745, 7.064], ["Ag", 0.0, 5.753, 7.071], ["Ag", 4.105, 8.659, 7.232], ["Ag", -0.001, 8.674, 7.243], ["Ag", 0.0, 11.595, 7.532], ["Ag", 4.105, 11.613, 7.68], ["Ag", 2.052, 1.262, 8.22], ["Ag", 6.157, 1.314, 8.189], ["Ag", 6.158, 4.146, 8.454], ["Ag", 2.051, 4.138, 8.449], ["Ag", 2.059, 7.041, 8.572], ["Ag", 6.148, 7.04, 8.574], ["Ag", 2.085, 9.985, 8.761], ["Ag", 6.124, 9.985, 8.761], ["Ag", 2.085, 12.885, 9.445], ["Ag", 6.124, 12.885, 9.447], ["Ag", 4.076, 2.549, 9.853], ["Ag", 0.026, 2.549, 9.855], ["Ag", 4.097, 5.439, 9.964], ["Ag", 0.006, 5.436, 9.969], ["Ag", -0.001, 8.342, 10.038], ["Ag", 4.104, 8.388, 10.06], ["Ag", -0.001, 11.258, 10.216], ["Ag", 4.104, 11.336, 10.604], ["Ag", 6.156, 1.026, 11.183], ["Ag", 2.052, 0.817, 11.332], ["Ag", 6.156, 3.874, 11.389], ["Ag", 2.052, 3.816, 11.401], ["Ag", 2.06, 6.794, 11.429], ["Ag", 6.148, 6.802, 11.429], ["Ag", 2.026, 9.763, 11.508], ["Ag", 6.182, 9.764, 11.508], ["Ag", 5.662, 12.46, 12.852], ["Ag", -0.001, 11.385, 12.852], ["Ag", 0.0, 8.233, 12.852], ["Ag", 4.102, 8.284, 12.852], ["Ag", 4.096, 5.27, 12.852], ["Ag", 0.008, 5.273, 12.852], ["Ag", 0.002, 2.279, 12.852], ["Ag", 4.101, 2.275, 12.852], ["Ag", 2.549, 12.454, 12.852], ["Ag", 6.182, 9.764, 14.196], ["Ag", 2.026, 9.763, 14.197], ["Ag", 6.148, 6.802, 14.275], ["Ag", 2.06, 6.794, 14.275], ["Ag", 2.052, 3.816, 14.303], ["Ag", 6.156, 3.874, 14.315], ["Ag", 2.052, 0.817, 14.372], ["Ag", 6.156, 1.026, 14.521], ["Ag", 4.104, 11.336, 15.1], ["Ag", -0.001, 11.258, 15.488], ["Ag", 4.104, 8.388, 15.644], ["Ag", -0.001, 8.342, 15.666], ["Ag", 0.006, 5.436, 15.735], ["Ag", 4.097, 5.439, 15.74], ["Ag", 0.026, 2.549, 15.849], ["Ag", 4.076, 2.549, 15.851], ["Ag", 6.124, 12.885, 16.257], ["Ag", 2.085, 12.885, 16.259], ["Ag", 6.124, 9.985, 16.943], ["Ag", 2.085, 9.985, 16.943], ["Ag", 6.148, 7.04, 17.13], ["Ag", 2.059, 7.041, 17.132], ["Ag", 2.051, 4.138, 17.255], ["Ag", 6.158, 4.146, 17.25], ["Ag", 2.052, 1.262, 17.484], ["Ag", 6.157, 1.314, 17.515], ["Ag", 4.105, 11.613, 18.025], ["Ag", 0.0, 11.595, 18.172], ["Ag", -0.001, 8.674, 18.461], ["Ag", 4.105, 8.659, 18.472], ["Ag", 0.0, 5.753, 18.633], ["Ag", 4.104, 5.745, 18.64], ["Ag", 0.008, 2.876, 18.832], ["Ag", 4.095, 2.874, 18.833], ["Ag", 4.118, 0.043, 19.23], ["Ag", -0.014, 0.044, 19.229], ["Ag", 2.066, 10.294, 19.728], ["Ag", 6.144, 10.295, 19.728], ["Ag", 2.048, 7.367, 19.983], ["Ag", 6.161, 7.367, 19.982], ["Ag", 2.05, 4.47, 20.186], ["Ag", 6.159, 4.47, 20.18], ["Ag", 2.052, 1.609, 20.469], ["Ag", 6.157, 1.624, 20.478], ["Ag", 0.0, 11.901, 20.957], ["Ag", 4.105, 11.903, 20.911], ["Ag", 0.0, 8.992, 21.285], ["Ag", 4.105, 8.985, 21.293], ["Ag", -0.001, 6.077, 21.526], ["Ag", 4.105, 6.077, 21.526], ["Ag", 0.002, 3.203, 21.784], ["Ag", 4.102, 3.204, 21.784], ["Ag", -0.005, 0.35, 22.144], ["Ag", 4.109, 0.35, 22.144], ["Ag", 6.153, 10.603, 22.549], ["Ag", 2.057, 10.604, 22.549], ["Ag", 6.159, 7.689, 22.834], ["Ag", 2.051, 7.689, 22.835], ["Ag", 6.157, 4.799, 23.097], ["Ag", 2.052, 4.799, 23.099], ["Ag", 6.157, 1.938, 23.407], ["Ag", 2.052, 1.934, 23.405], ["Ag", 4.105, 12.207, 23.782], ["Ag", -0.001, 12.208, 23.794], ["Ag", 4.105, 9.303, 24.126], ["Ag", 0.0, 9.305, 24.123], ["Ag", 4.105, 6.402, 24.41], ["Ag", 0.0, 6.402, 24.411], ["Ag", 4.104, 3.527, 24.713], ["Ag", 0.0, 3.526, 24.713], ["Ag", 4.106, 0.66, 25.044], ["Ag", -0.002, 0.66, 25.044], ["Ag", 2.054, 10.913, 25.392], ["Ag", 6.156, 10.913, 25.392]], "upper_crystal": {"fills_the_heights_above_A": 25.529, "vectors_A": [[4.105, 0.0, 0.0], [-2.0525, 13.1426, 0.0], [0.0, -2.885, 0.3206]], "atoms_A": [["Ag", 4.105, 0.0, 19.278]]}}, "notes_on_the_results": {"doubts": ["Few or none of the search's random starts led straight to this form, so a lower one may well exist.", "The bicrystal in which it was searched was distorted even in its grains' middles, so thicker grains may have another form."]}, "run_times": ["r²SCAN relaxation between two leads, in our DFT code (245 atoms): 476 s on 32 vCPUs (AMD EPYC).", "r²SCAN transmission in our DFT code (345 atoms): 898 s on one H100.", "PBEsol transmission in our DFT code (345 atoms): 882 s on one H100.", "LAK transmission in our DFT code (345 atoms): 1,202 s on one H100."]}